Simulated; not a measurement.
{"formula": "CaLa8Co2", "space_group": "C2/m", "property": "magnetic ground state among collinear orders", "method": {"name": "r²SCAN", "program": "dft", "known_error": "On metals of V to Ni other than oxides and halides in our tests, it told rightly whether a magnet has a net moment or is an antiferromagnet in 82 of 96, made strong magnets' net moments 14% too large on average, and gave moments to 13 of 22 that have no magnetic order. Its competing phases and elements may have used any of our builds. Put on one zero, their energies agreed within 0.13 meV per atom in nine of ten, but about one magnetic run in fifty ended in another state."}, "notes": ["r²SCAN puts the magnetic metals Cr, Fe and Co too low in energy beside many of their compounds, so one that has been made can seem unstable, most of all where that element is among its competing phases."], "structure": {"cell": {"a": 14.757, "b": 7.241, "c": 6.719, "beta": 93.07}, "sites": [["Ca", "2a", 0, 0, 0], ["La", "4i", 0.2272, 0, 0.8909], ["La", "4i", 0.4222, 0, 0.1863], ["La", "8j", 0.1298, 0.233, 0.4175], ["Co", "4i", 0.2718, 0, 0.3227]], "relaxed_in": "r²SCAN", "starting_structure": "a calculated one from the Alexandria database"}, "values": {"magnetic_order": "none", "kind_of_order_is_decided_in_this_method": true, "net_moment_μB_per_formula_unit": 0.0}, "ground_state": {"method": "r²SCAN", "program": "dft", "energy_above_hull_meV_per_atom": 67}, "notes_on_the_results": {"notes": ["No lower state came from starting with parallel or opposed spins. The relaxation ended with a net 0.09 μB in its cell of 11 atoms, which counts as only a trace, so the final run had no spin."]}}